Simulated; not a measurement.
{"step": "SiH3CH3* → SiH2CH3* + H*", "covered_by": "F*, 16 in the cell, or 10.1 a nm²", "face": "MnP-type RhSi(011)", "about": "Part of a network of reactions for the thermal atomic layer deposition of RhSi on itself. The slab was cut from the crystal at rev-vdW-DF2's lattice (a = 5.570, b = 3.107, c = 6.393 Å), and is 7.0 Å thick, with its lowest 50% of atoms held and Si outermost. In rev-vdW-DF2 it had the lowest surface energy of 38 endings of 9 low-index faces that aren't polar, each in its smallest cell, at chemical potentials midway between those of the film's equilibria with its two neighbouring solids. In rev-vdW-DF2's tests of this slab with Cl, CO and an adatom, a finer k-mesh than the energies' moved an energy of adsorption by up to 0.02 eV (1.2%), and more held layers by 0.05 eV (3.8%), where the percentages are of those energies' mean size. The film is taken to be this form of the crystal, though it may grow in another, or be amorphous.", "method": "Plane-wave PAW DFT in our DFT code. rev-vdW-DF2 made the structures and vibrations, from starts that learned potentials proposed, and r²SCAN+rVV10, optB88-vdW and RPBE are single points on those structures. optB88-vdW is close kin to rev-vdW-DF2, so their agreement shows little. RPBE has no dispersion, so it binds large fragments too weakly, to the slab and to each other. A star marks what is adsorbed. Energies are electronic, with no zero-point energy unless they say so. PET-MAD ran with D3 dispersion. The slab is Rh48Si48, with its lowest 48 atoms held, in a cell of 1.58 nm² by 25 Å, with a dipole correction. Its k-mesh is 2×2 shifted for structures and 2×2 shifted for energies, which are extrapolated from a Gaussian smearing of 0.2 eV. Each energy had a search for lower electronic states. rev-vdW-DF2's also tested for a magnet, and the other methods have spin only where it found one. In a bond or a structure the slab's atoms are marked (s) and the layer's (l), and z is from the slab's highest atom under the layer alone. Atoms count as bonded within 1.22 times the sum of their covalent radii plus 0.1 Å, and hollows of different stacking aren't told apart. Wavenumbers are with the slab held still, so by the reduced mass the stretch of a bond to one of its atoms is too low, by up to about half where that atom is much the lighter. The layer is held still too, so the stretch of a heavy atom's bond to one of its light atoms can be several times too low. The layer's copies are spectators, and whatever the equation names is added to them. Every structure has that same count, which stay whole on the slab but are arranged anew, and its energy is taken against the layer alone, as its own search arranged it, which needn't be the lowest way. What is added can squeeze the spectators into the rest of a small cell, which can cost more than on a wide face at this coverage. Only a metal atom that is added, bare or in a complex, may bond to spectators, and not if one of its ligands is their like. Any other bond to one counts as another species, and so as another step. Whether such a layer would form, or last at a process's temperature, isn't tested here. Each reactant and product is at its lowest found, in a cell of its own with the whole layer. But SiH3CH3* was sought by landing the free molecule, so a lower form may lie behind a barrier. A path may pass through such a form, and the values still count from the given one.", "the_layer_alone_in_rev-vdW-DF2": {"copies_by_their_bonds": {"F to 1 Si": 13, "F to 1 Rh and 1 Si": 3}, "it_rebuilds_the_face": "It moves atoms of the slab by up to about 1.8 Å."}, "search": "The learned potential PET-MAD began 18 scans and 40 guesses with the bonds half made, tried tops in 64 further arrangements of the spectators, and refined the lowest. DFT tried 2 of its lowest paths, and a lower one may exist. Moves between sites, of the spectators too, are taken to be faster than the step.", "known_errors": ["Against 15 barriers of small molecules on Ru, Rh, Ir and NiAl, derived from measurements (three are those of functionals that match molecular beams, one of them RPBE), the mean absolute error was 0.41 eV (46% of the mean size) in rev-vdW-DF2, 0.50 (55%) in r²SCAN+rVV10, 0.35 (39%) in optB88-vdW and 0.16 (18%) in RPBE. On average rev-vdW-DF2 put the 7 from the gas 0.56 eV (77%) too low, the 5 splittings on the surface 0.29 eV (31%) too low and the 3 recombinations 0.28 eV (22%) too high. In rev-vdW-DF2, 29 differences between them of over 0.2 eV (0.87 on average) were 58% off, and 86% had the right sign. So rev-vdW-DF2 missed our pass mark (0.2 eV and 25%, with differences under 50% off and 85% right in sign). RPBE met it. Trends between faces are barely tested. No measured case had a halogen, a precursor or a large ligand, or was on Mo or a silicide.", "That check is of clean faces. Among spectators only two values were checked, water's binding among O on Ru and CO's barrier to burning among O on Rh (with 0.44 of a layer, against the measured 0.5), and the mean absolute error was 0.18 eV (20% of the mean size) in rev-vdW-DF2, 0.33 (37%) in r²SCAN+rVV10, 0.18 (21%) in optB88-vdW and 0.27 (30%) in RPBE. These are too few for a pass.", "A lower arrangement may exist. A fragment that is no step's reactant has seldom had such a start.", "Of 161 random states and tops on covered faces, a search twice as long from another seed found one lower by over 0.1 eV for 29 (18%), by 1.12 eV at most, and only a higher one for 25. It found one for 1 of the 2 that had none.", "In 14 random cases with no spin in the narrower cells, VASP's r²SCAN+rVV10 gave the saddles' heights over their two ends within 0.008 eV of this program's on average (1.0% of their mean size), and 0.04 eV at worst."], "outcome": "The top is a saddle that was converged on DFT's forces, with a negative curvature along its mode. DFT relaxations from its two sides gave the structures before and after it. Those could stop at 0.05 eV/Å, so either may be a shelf and no true minimum.", "top_above_the_reactants_eV": {"covered": {"rev-vdW-DF2": 0.09, "r²SCAN+rVV10": 0.02, "optB88-vdW": 0.18, "RPBE": 0.31, "range": "0.29 eV, 193% of their mean size (0.16 eV without RPBE)"}, "clean": {"rev-vdW-DF2": 0.05, "r²SCAN+rVV10": 0.08, "optB88-vdW": 0.02, "RPBE": 0.03}}, "top_above_the_free_molecule_eV": {"covered": {"rev-vdW-DF2": -0.61, "r²SCAN+rVV10": -0.76, "optB88-vdW": -0.61, "RPBE": 0.43, "range": "1.19 eV, 198% of their mean size (0.15 eV without RPBE)", "signs": "differ, but only by RPBE's"}, "clean": {"rev-vdW-DF2": -0.44, "r²SCAN+rVV10": -0.51, "optB88-vdW": -0.44, "RPBE": 0.2}}, "top_above_the_products_eV": {"covered": {"rev-vdW-DF2": 1.18, "r²SCAN+rVV10": 1.29, "optB88-vdW": 1.04, "RPBE": 1.05, "range": "0.25 eV, 22% of their mean size (0.25 eV without RPBE)"}, "clean": {"rev-vdW-DF2": 1.11, "r²SCAN+rVV10": 1.26, "optB88-vdW": 1.04, "RPBE": 0.98}}, "reaction_energy_eV": {"covered": {"rev-vdW-DF2": -1.09, "r²SCAN+rVV10": -1.27, "optB88-vdW": -0.86, "RPBE": -0.75, "range": "0.52 eV, 52% of their mean size (0.41 eV without RPBE)", "signs": "agree"}, "clean": {"rev-vdW-DF2": -1.06, "r²SCAN+rVV10": -1.18, "optB88-vdW": -1.02, "RPBE": -0.95}}, "rise_of_the_top_from_the_clean_face_eV": {"rev-vdW-DF2": -0.17, "r²SCAN+rVV10": -0.25, "optB88-vdW": -0.17, "RPBE": 0.23, "range": "0.48 eV, 234% of their mean size (0.08 eV without RPBE)", "signs": "differ, but only by RPBE's"}, "rates": {"about": "By transition-state theory, at kT/h over the highest in free energy of the top and the two sides, with no tunnelling, diffusion or count of equivalent paths. Where two fragments meet, a constant is per site, and is to be multiplied by both coverages. The adsorbate's atoms vibrate harmonically on a rigid slab, with imaginary modes and those under 50 cm⁻¹ raised to that, which understates the entropy of what is loosely bound. They leave out the layer's own vibrations and the entropy of its arrangements.", "°C": [200, 300, 400], "forward": {"rev-vdW-DF2_zero_point_change_to_the_top_eV": -0.03, "rev-vdW-DF2_prefactor_over_the_top_at_300_°C_per_s": "1.3e+12", "log10_rate_constant_per_s": {"rev-vdW-DF2": [11.4, 11.6, 11.6], "r²SCAN+rVV10": [12.2, 12.2, 12.2], "optB88-vdW": [10.4, 10.7, 10.9], "RPBE": [9.1, 9.6, 10.0], "range": [3.1, 2.6, 2.2], "range_without_RPBE": [1.8, 1.5, 1.3]}}, "backward": {"rev-vdW-DF2_zero_point_change_to_the_top_eV": 0.0, "rev-vdW-DF2_prefactor_over_the_top_at_300_°C_per_s": "1.4e+13", "log10_rate_constant_per_s": {"rev-vdW-DF2": [0.6, 2.8, 4.4], "r²SCAN+rVV10": [-0.6, 1.8, 3.6], "optB88-vdW": [2.0, 4.0, 5.4], "RPBE": [1.9, 3.9, 5.3], "range": [2.6, 2.2, 1.8], "range_without_RPBE": [2.6, 2.2, 1.8]}}, "from_the_gas": {"about": "Of an ideal gas that is trapped at every collision, and then either leaves or takes this step, on 15 sites a nm². It assumes a free way to where the path begins, which may be a ready hole in the layer, so the real chance may be orders of magnitude lower.", "collisions_per_site_and_s_at_10_Pa": [12000.0, 11000.0, 10000.0], "log10_chance_per_collision_if_the_way_in_is_free": {"rev-vdW-DF2": [0.0, 0.0, -0.1], "r²SCAN+rVV10": [0.0, 0.0, 0.0], "optB88-vdW": [0.0, 0.0, -0.1], "RPBE": [-8.8, -7.9, -7.2], "range": [8.8, 7.9, 7.2], "range_without_RPBE": [0.0, 0.0, 0.1]}}}, "in_rev-vdW-DF2": {"apart": {"SiH3CH3*": "H to 1 Rh", "SiH2CH3*": "Si to 2 Rh and 1 Si; H to 1 Rh", "H*": "H to 2 Rh"}, "along_the_path": {"before": {"eV_against_the_top_on_the_structures_mesh": -0.1, "parting_Si5–H7_Å": 1.59, "bonded": "H to 1 Rh"}, "top": {"eV_against_the_top_on_the_structures_mesh": 0.0, "parting_Si5–H7_Å": 1.83, "bonded": "Si to 1 Rh; H to 1 Rh"}, "after": {"eV_against_the_top_on_the_structures_mesh": -0.01, "parting_Si5–H7_Å": 2.08, "bonded": "Si to 1 Rh; H to 2 Rh"}}, "at_the_top": {"bonds_to_the_slab_Å": {"Si5–Rh(s)": [2.71], "H7–Rh(s)": [1.71]}, "own_bonds_Å": {"C1–H2": 1.1, "C1–H3": 1.1, "C1–H4": 1.1, "C1–Si5": 1.87, "Si5–H6": 1.48, "Si5–H7": 1.83, "Si5–H8": 1.48}, "bader_charge_e": 0.28, "bader_charges_e": {"C1": -0.73, "H2": 0.04, "H3": 0.06, "H4": 0.03, "Si5": 2.41, "H6": -0.61, "H7": -0.3, "H8": -0.62}, "work_function_eV": {"the_layer_alone": 6.76, "with_it": 6.32}, "wavenumbers_cm-1": "38i 87 118 144 161 193 399 476 538 662 703 708 834 851 929 1234 1387 1403 1512 2225 2235 2945 3016 3062", "to_the_nearest_spectators_Å": ["H8–F(l) 2.28", "H6–F(l) 2.29", "H3–F(l) 2.71"], "structure_Å": "C1 0.00 0.00 1.44; H2 0.46 -0.45 2.33; H3 -1.04 0.28 1.66; H4 0.00 -0.76 0.65; Si5 1.01 1.52 1.00; H6 2.41 1.40 1.47; H7 1.88 1.55 -0.60; H8 0.45 2.76 1.59; Rh(s) 0.65 2.20 -1.59; F(l) -0.26 4.79 0.83; F(l) 4.60 1.32 0.82; F(l) -2.86 -1.41 0.58"}}, "notes": ["SiH3CH3* is bound differently on the clean face (Si to 1 Rh; H to 1 Rh), so the two faces' values are of unlike states.", "The two faces' tops are bound in unlike ways, so their difference includes a change of path.", "In RPBE the reactant lies above the free molecule at this structure, so barriers and rates from that state mean little there."], "doubts": ["The barrier to getting through the layer from the gas has no estimate here, and may be what limits this step.", "Some of these results are doubtful; see the notes after them."], "notes_on_the_results": {"doubts": ["SiH3CH3*, with the layer, moves an atom of the slab by about 1.73 Å, so it doesn't simply lie on the face as that was cut.", "SiH2CH3*, with the layer, moves an atom of the slab by about 1.71 Å, so it doesn't simply lie on the face as that was cut.", "In rev-vdW-DF2 1 of 2 starts of SiH2CH3* didn't stay as they were. The lowest of those moved an atom of the surface by 2.6 Å, 0.61 eV below the given state, which may be short-lived.", "H*, with the layer, moves an atom of the slab by about 1.73 Å, so it doesn't simply lie on the face as that was cut.", "The top, with the layer, moves an atom of the slab by about 1.73 Å, so it doesn't simply lie on the face as that was cut.", "The top is taken against the reactant's rearranged layer too.", "In rev-vdW-DF2 the minimum just after the top is shallow, and lies about 1.17 eV above the products' own states. The way on from there wasn't followed, so the barrier may be too low."]}, "run_times": ["a search for a fragment's layers with the learned potential PET-MAD (128 atoms): 7,575 s on 16 vCPUs (AMD EPYC).", "anneals by molecular dynamics, and relaxations with a learned potential, and not DFT (112 atoms): 118 s on one shared H100.", "relaxations with a learned potential, and not DFT (112 atoms): 3 s on one shared H100.", "rev-vdW-DF2 relaxation of a slab in our DFT code, 5 runs (112 atoms): 119 to 319 s each on 16 vCPUs (AMD EPYC, Intel Xeon).", "rev-vdW-DF2 single point on a slab in our DFT code, with a search for lower electronic states, 6 runs (112 to 120 atoms): 35 to 939 s each on 16 vCPUs (AMD EPYC, Intel Xeon).", "a search for a fragment's poses with the learned potential PET-MAD (104 atoms): 218 s on 16 vCPUs (AMD EPYC).", "a search for a step's saddles with the learned potential PET-MAD, 2 runs (104 to 120 atoms): 1,896 to 2,297 s each on 16 vCPUs (Intel Xeon).", "a search for a fragment's poses among spectators with the learned potential PET-MAD (120 atoms): 1,351 s on 16 vCPUs (Intel Xeon).", "rev-vdW-DF2 search for a saddle and its ends in our DFT code, with the learned potential PET-MAD choosing the steps (120 atoms): 1,883 s on 16 vCPUs (Intel Xeon).", "r²SCAN+rVV10 single point on a slab in our DFT code, with a search for lower electronic states, 3 runs (112 to 120 atoms): 165 to 619 s each on 16 vCPUs (AMD EPYC, Intel Xeon).", "optB88-vdW single point on a slab in our DFT code, with a search for lower electronic states, 3 runs (112 to 120 atoms): 89 to 143 s each on 16 vCPUs (AMD EPYC, Intel Xeon).", "RPBE single point on a slab in our DFT code, with a search for lower electronic states, 3 runs (112 to 120 atoms): 32 to 39 s each on 16 vCPUs (AMD EPYC, Intel Xeon).", "rev-vdW-DF2 force constants of an adsorbate by finite differences in our DFT code, 2 runs (120 atoms): 529 to 1,046 s each on 16 vCPUs (Intel Xeon)."]}